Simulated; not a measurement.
{"formula": "TaPt5", "space_group": "Cmmm", "property": "optical response and colour of a metal", "method": {"name": "r²SCAN", "program": "dft", "known_error": "In our tests on 21 metals, its reflectance near 633 nm missed the measured one by 4 percentage points in the median, but by 19 to 28 in copper, TiN and AuAl₂, and in an earlier test by 38 in VN."}, "notes": ["The spectrum is that of independent particles, without local fields or spin–orbit coupling. The free electrons' damping isn't calculated, but taken as 0.1 eV. The transitions between bands are smeared by 0.1 eV, and their lifetimes, which would smooth peaks and dips, are left out.", "A reflectance is a flat surface's at normal incidence, and the colour is that of its mirror reflection in daylight. They and ε are means over polarisations. The film is free-standing and has that mean ε, and the sunlight is AM1.5G. The sphere is far smaller than the wavelength, and a value for a range is a mean over photon energy. The dip is the lowest clear local minimum from 390 to 750 nm, and its place is only rough.", "The lowest plasmon is taken as the first energy at which ε₁ rises through zero with an ε₂ under 2, or under 5 if that zero is sharp. The strongest peak of energy loss can lie far higher. Over 8 eV ε₁ often grazes zero, so the plasmon can be many eV wide, and another zero could have counted. Its energy hasn't been tested against measurement."], "structure": {"cell": {"a": 3.931, "b": 11.835, "c": 4.01}, "sites": [["Ta", "2a", 0, 0, 0], ["Pt", "2c", 0.5, 0, 0.5], ["Pt", "4i", 0, 0.3416, 0], ["Pt", "4j", 0, 0.1645, 0.5]], "relaxed_in": "r²SCAN", "starting_structure": "a calculated one from the Alexandria database"}, "values": {"unscreened_plasma_energy_of_free_electrons_eV": 4.54, "least_unscreened_plasma_energy_over_polarisations_eV": 3.68, "polarisation_of_plasmon_and_onset": "along c", "lowest_plasmon_eV": 13.21, "interband_onset_eV": null, "reflectance_percent": {"450 nm": 63, "550 nm": 58, "633 nm": 62, "650 nm": 61}, "permittivity_at_633_nm": {"ε1": 5.8, "ε2": 38}, "dip_in_reflectance": {"wavelength_nm": 520, "reflectance_percent": 56}, "interband_ε2": {"0.5 eV": 78, "0.75 eV": 35, "1 eV": 27, "1.25 eV": 29, "1.5 eV": 33, "2 eV": 38, "3 eV": 24, "5 eV": 8.0}, "colour_CIELAB": {"L*": 81, "a*": 5, "b*": -2, "C*": 5}, "sunlight_absorbed_by_an_opaque_piece_percent": 39, "daylight_through_a_10_nm_film_percent": 14, "width_of_hyperbolic_range_eV": 0.0, "absorption_of_a_small_sphere_in_water_um2_per_um3": {"400 to 700 nm": 8.7, "700 to 1350 nm": 3.8}, "mean_interband_ε2_from_800_to_2500_nm": 36}, "ground_state": {"method": "r²SCAN", "program": "dft", "energy_above_hull_meV_per_atom": 9, "magnetic_order": "none"}, "notes_on_the_results": {"notes": ["The free electrons' plasma energy is 4.54 eV (4.8 along a, 3.7 along b and 5.0 along c). The plasmon is given for light polarised along c, where the crystal conducts best. That polarisation's ε₁ first rises through zero at 1.17 eV, but with an ε₂ of 29 that is too damped to count as a plasmon. The lowest zero that is sharp, or has little loss, is the plasmon at 13.21 eV.", "Up to 8 eV, the mean ε₂ of the transitions between bands has a local peak of 38 at 1.9 eV. For light polarised along c, the ε₂ of the transitions between bands is already over 1 at 0.3 eV, the lowest energy that is looked at, so no onset is given. A clear window, in which it stays under 1 just above the plasmon, is looked for only where the plasmon lies under 5 eV.", "The absorption of a small sphere of it in water has no strong, clear peak between 0.5 and 5 eV, but rises to 62 μm² per μm³ by 5 eV. The sphere's plasmon needs ε₁ near −3.5 and a small ε₂.", "From 2.61 eV to 2.99 eV, ε₁ is negative for one polarisation and positive for another, and that is the widest of several such stretches. But to count as hyperbolic it has to be larger in size than ε₂ in both, and no such range is 0.05 eV wide. Within that stretch it comes nearest at 2.67 eV, where ε is 4.0 + 27i along a, −5.9 + 40i along b and 1.6 + 33i along c."]}, "run_times": {"this_property": ["r²SCAN single point with independent-particle optics (6 atoms, 648 k-points, 324-point k-mesh for the optics, 112 bands, k·p interpolation between the k-points): 1.7 min on 4 vCPUs (Intel Xeon)."]}}